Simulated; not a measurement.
{"formula": "CaPdGeO5", "space_group": "C2/c", "property": "elastic stiffness", "method": {"name": "r²SCAN, from the stresses under strains of about 1% with the atoms relaxed, at 0 K", "program": "dft", "known_error": "In our tests of r²SCAN on semiconductors and insulators without moments, the bulk modulus was typically 6% from the measured one (167 crystals), and the shear modulus 4%, mostly too high (57). The strained cells have tetrahedra with Blöchl's correction."}, "notes": ["The constants are the independent ones, in Voigt's notation, with x along a and y in the plane of a and b."], "caution": "The crystal's structure or ground state is in some doubt; see the notes after the results.", "values": {"bulk_modulus_GPa": null, "shear_modulus_GPa": null, "young_modulus_GPa": null, "poisson_ratio": null, "elastically_stable": false, "elastic_constants_GPa": {"C11": 185, "C12": 80.0, "C13": 57.3, "C22": 283, "C23": 83.4, "C33": 197, "C44": 20.0, "C55": 78.5, "C66": 14.3, "C15": 48.1, "C25": 2.7, "C35": -20.3, "C46": 47.5}, "density_g_per_cm3": 5.16}, "structure": {"cell": {"a": 6.626, "b": 8.957, "c": 7.149, "beta": 114.72}, "sites": [["Ca", "4e", 0, 0.3366, 0.25], ["Pd", "4a", 0, 0, 0], ["Ge", "4e", 0, 0.6893, 0.25], ["O", "4e", 0, 0.0889, 0.25], ["O", "8f", 0.1143, 0.2048, 0.6117], ["O", "8f", 0.1849, 0.4368, 0.9321]], "relaxed_in": "r²SCAN", "starting_structure": "a calculated one from the Alexandria database"}, "ground_state": {"method": "r²SCAN", "program": "dft", "energy_above_hull_meV_per_atom": 36, "magnetic_order": "none"}, "notes_on_the_results": {"notes": ["The crystal is mechanically unstable, and has no moduli: a strain in the proportions ε₄ = −0.9, ε₆ = 1 lowers its energy.", "The remaining notes are on the crystal's structure and ground state.", "In r²SCAN, a gap as narrow as this crystal's is often half the real one, or less."]}, "run_times": {"this_property": ["r²SCAN relaxation in a fixed cell for the elastic constants, 9 runs (16 atoms, 1,440 k-points): from 29 s (1 step) to 62 s (7 steps) on 16 vCPUs (AMD EPYC), summing to 6.7 min.", "r²SCAN single point for the elastic constants (16 atoms, 1,440 k-points): 30 s on 16 vCPUs (AMD EPYC).", "Together these used 1.9 vCPU-hours."]}}